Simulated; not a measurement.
{"formula": "FeNiRhCu", "space_group": "F-43m", "property": "magnetic moments under pressure", "method": {"name": "r²SCAN, from cells of slightly less and more volume with the shape and atoms relaxed, at 0 K", "program": "dft", "known_error": "In our tests of r²SCAN on three strongly magnetic metals, the net moment's fall with pressure was within 12% of the measured one in two of them, but three times too small in YFe₂, and in 29 crystals whose d ln m/d ln V was 1 or more, another meta-GGA found no magnetic order in half, and typically differed by a factor of two in the rest."}, "notes": ["The remaining notes are on the crystal's structure and ground state.", "r²SCAN puts the magnetic metals Cr, Fe and Co too low in energy beside many of their compounds, so one that has been made can seem unstable, most of all where that element is among its competing phases.", "r²SCAN can give a metal moments that are too large, or that the real one lacks, and can choose the wrong order."], "structure": {"cell": {"a": 5.791}, "sites": [["Fe", "4a", 0, 0, 0], ["Ni", "4c", 0.25, 0.25, 0.25], ["Rh", "4d", 0.75, 0.75, 0.75], ["Cu", "4b", 0.5, 0.5, 0.5]], "relaxed_in": "r²SCAN", "starting_structure": "a calculated one from the Alexandria database"}, "values": {"log_moment_slope_with_log_volume": 0.4, "hydrostatic_bulk_modulus_GPa": 204}, "ground_state": {"method": "r²SCAN", "program": "dft", "energy_above_hull_meV_per_atom": 61, "magnetic_order": "ferromagnetic"}, "notes_on_the_results": {"notes": ["With 2% less and more volume (steps of 0.02 in ln V), and the shape and atoms relaxed, in the same magnetic order, the pressure changes by +4.27 and −3.87 GPa, which is a bulk modulus of 204 GPa.", "The integral of the spin density's size, which is 1.29 μB per atom, changes by −0.80% when squeezed and by +0.79% when stretched, so d ln m/d ln V is 0.40. The net moment changes by −0.021 and +0.021 μB per formula unit."]}, "run_times": {"this_property": ["r²SCAN relaxation in a fixed cell, 3 runs (4 atoms, 16×16×16 k-mesh, spin-polarised, 1 step): 8 to 13 s each on 16 vCPUs (Intel Xeon), summing to 31 s."]}}